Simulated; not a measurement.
{"formula": "CaMgCu2", "space_group": "Pnma", "property": "Bader charges", "method": {"name": "r²SCAN, with Bader's analysis of the density", "program": "our DFT code", "known_error": "In our tests on over 100 crystals, our DFT code's and VASP's mean charges of an element differed by 0.01 e in the median, and by about 0.3 e at most, in perchlorates, where our DFT code's match a calculation with all the electrons."}, "notes": ["Sites are numbered by element in the order of the structure's list, and are given only where an element's atoms differ by 0.05 e or more.", "A Bader charge is not an oxidation state: in a salt it's usually smaller, and in an alloy it also counts how the atoms share the space.", "Our own script averages the atoms' charges, and gives any maximum of the density on a bond between two like atoms of a non-metal or metalloid to those atoms.", "Electrons between the atoms, as in an electride, count as an atom's unless the density has a maximum there."], "structure": {"cell": {"a": 7.161, "b": 4.3, "c": 9.996}, "sites": [["Ca", "4c", 0.1984, 0.25, 0.1765], ["Mg", "4c", 0.4546, 0.25, 0.8969], ["Cu", "4c", 0.0817, 0.25, 0.8804], ["Cu", "4c", 0.2934, 0.25, 0.4648]], "relaxed_in": "r²SCAN", "starting_structure": "a calculated one from the Alexandria database"}, "values": {"mean_charges_e": {"Ca": 1.32, "Mg": 1.2, "Cu": -1.26}, "charges_of_unlike_sites_e": {"Cu1": -1.15, "Cu2": -1.38}, "mean_basin_volumes_Å3": {"Ca": 14.5, "Mg": 10.3, "Cu": 26.1}}, "ground_state": {"method": "r²SCAN", "program": "our DFT code", "energy_above_hull_meV_per_atom": 52, "magnetic_order": "none"}, "run_times": {"this_property": ["Our DFT code, r²SCAN single point with Bader charges (16 atoms, 288 k-points): 17 s on 16 vCPUs (AMD EPYC)."]}}